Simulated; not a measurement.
{"formula": "SrVO3", "space_group": "Cmcm", "property": "relaxed structure and formation energy", "method": {"name": "r²SCAN+U (U = 1 eV on V)", "program": "dft", "known_error": "On oxides and halides with a U in our tests, it missed measured formation enthalpies by 0.03 eV per atom and volumes by 1% on average. Its competing phases and elements may have used any of our builds. Put on one zero, their energies agreed within 0.13 meV per atom in nine of ten, but about one magnetic run in fifty ended in another state."}, "notes": ["A learned potential took the relaxation's first steps, and DFT finished it. No distortion of lower symmetry was looked for, except any that an order of spins or orbitals brings, so the crystal may be unstable against one.", "The hull is built from a list of measured and predicted phases of these elements, in the same method. Most of those were relaxed by a learned potential and then loosely by DFT, which in a few left the potential's cell as it was.", "The energies of the metals with a U, and of O₂, F₂ and Cl₂, each have a shift that is fitted to measured formation enthalpies.", "A label such as O1 counts that element's sites, in the structure's order.", "The formation energy is relative to fcc Sr (ferromagnetic in r²SCAN, unlike the real metal; the moments lower that metal by about 8 meV per Sr atom), V's fitted energy and O₂'s fitted energy.", "In our tests on six oxides and oxyhalides of Ti or V with one d electron, the gap in r²SCAN with a U was 0.1 to 0.7 eV too narrow in three, but about 0.8 too wide in the three whose measured gaps are only 0.1 to 0.2 eV.", "r²SCAN+U can choose the wrong magnetic order, or give one to a crystal that really has none.", "A U can give moments to a compound with one d electron that really has none, as it does the metal SrVO₃, and VO₂, whose ions really pair."], "caution": "Some of these results are doubtful; see the notes after them.", "structure": {"cell": {"a": 5.6, "b": 12.199, "c": 5.352}, "sites": [["Sr", "4c", 0, 0.1096, 0.25], ["V", "4c", 0, 0.4451, 0.25], ["O", "4c", 0, 0.3081, 0.25], ["O", "8e", 0.2802, 0, 0]], "relaxed_in": "r²SCAN+U (U = 1 eV on V)", "before_relaxation": {"source": "a guess, made by putting other elements into another crystal's structure, and relaxing or resizing it with learned potentials", "space_group": "Cmcm", "cell": {"a": 5.649, "b": 12.111, "c": 5.37}, "sites": [["Sr", "4c", 0, 0.1088, 0.25], ["V", "4c", 0, 0.4457, 0.25], ["O", "4c", 0, 0.3065, 0.25], ["O", "8e", 0.2819, 0, 0]]}}, "values": {"formation_energy_eV_per_atom": -2.884, "energy_above_hull_meV_per_atom": 67, "band_gap_eV": 2.11, "gap_is_direct": false, "least_direct_gap_eV": 2.15, "density_g_per_cm3": 3.39, "volume_Å3_per_atom": 18.28, "magnetic_order": "ferromagnetic", "kind_of_order_is_decided_in_this_method": false, "net_moment_μB_per_formula_unit": 1.0, "dimensions_of_bonding": 3, "is_polar": false, "nearest_neighbours_Å": {"V–O": 1.67, "Sr–O": 2.42}, "neighbours": {"Sr": "5 O (1 at 2.42 and 4 at 2.46 Å)", "V": "5 O (1 at 1.67 and 4 at 1.94 Å) [VO₅ square pyramid]", "O1": "1 V at 1.67 Å and 1 Sr at 2.42 Å", "O2": "2 V at 1.94 Å (101° apart) and 2 Sr at 2.46 Å"}, "shortest_distances_of_other_pairs_Å": {"V–V": 2.99, "Sr–V": 3.44, "Sr–Sr": 3.78}, "lowest_mixture_of_other_formulas": [{"formula": "Sr3V2O8", "space_group": "R-3m", "share_of_atoms": 0.65, "formation_energy_eV_per_atom": -3.057, "structure_is_from": "the Materials Project"}, {"formula": "SrV2O4", "space_group": "Pmmn", "share_of_atoms": 0.35, "formation_energy_eV_per_atom": -2.745, "structure_is_by_analogy": true}], "energy_above_that_mixture_meV_per_atom": 64}, "measured": ["Measured on SrVO3 (Pm-3m): volume 11.32 Å³/atom (diffraction).", "Measured on SrVO3 (Pm-3m): volume 11.33 Å³/atom (diffraction).", "Measured on SrVO3 (Pm-3m): volume 11.35 Å³/atom (diffraction)."], "notes_on_the_results": {"notes": ["Through its 5 O, Sr shares edges with 2 Sr and 2 V, and corners with 5 V. Through its 5 O, V shares edges with 2 Sr and 2 V, and corners with 5 Sr.", "The crystal lies 67 meV per atom above another structure of this formula, one built by analogy with a form of CaVO₃, in space group Cmmm. That structure has a formation energy of −2.951 eV per atom and 11.5 Å³ per atom, and is listed with 20 atoms in its primitive cell. On its own mesh of k-points, that structure's gap is zero in r²SCAN+U (a full calculation may find another magnetic order, and a gap that differs by about 1 eV).", "Another structure of this formula, a measured one (COD 1512117) in space group Pm-3m, lies 56 meV per atom below the crystal.", "The relaxed crystal is itself among the listed phases, one built by analogy with a form of MgVO₃.", "The magnetic order is undecided, since the lowest states are too close to rank with confidence.", "The gap depends on the order: in r²SCAN+U and on the same k-points, another state, with opposed spins and no net moment, has a gap that is 0.06 eV wider.", "Occupations of the d shells' natural orbitals, out of 1 for each spin, with U = 1 eV on V: V, majority 0.98, 0.34, 0.31, 0.28, 0.27 and minority 0.28, 0.26, 0.23 × 2, 0.09.", "The electrons with a U may settle in several states, and this is the lowest that a search found in this cell.", "The band gap is indirect, from the zone-boundary point k = (0.5, 0.5, 0.5) to a point near k = (0.17, 0, 0). Both edges of the gap belong to the majority spin. The least direct gap within one spin lies at a point near k = (0.19, 0, 0). Here k is in the reciprocal axes of the conventional cell."]}, "run_times": {"relaxation_and_ground_state": ["The learned potential PET-OMat, first guess at the structure, which DFT may not use (10 atoms): 7 s on 4 vCPUs (Intel Xeon).", "r²SCAN+U single point, 16 runs: from 5 s (10 atoms, 48 k-points, light settings) to 27 s (10 atoms, 240 k-points, spin-polarised) on 4 vCPUs (AMD EPYC), summing to 3.6 min.", "r²SCAN+U single point, 3 runs (spin-polarised): from 7 s (20 atoms, 24 k-points, light settings) to 17 s (20 atoms, 120 k-points) on 16 vCPUs (AMD EPYC), summing to 35 s.", "r²SCAN+U search for the lowest filling of the orbitals, 2 runs (10 atoms, 3×3×3 k-mesh, spin-polarised, light settings): 8 s each on 4 vCPUs (AMD EPYC).", "r²SCAN+U relaxation (10 atoms, 48 k-points, spin-polarised, 7 steps): 24 s on 4 vCPUs (AMD EPYC).", "r²SCAN+U single point with band energies, 2 runs (10 atoms, 240 k-points, spin-polarised): 10 s (bands at 15 k-points) and 14 s (bands at 64 k-points) on 16 vCPUs (AMD EPYC).", "Together these used 33 vCPU-minutes."]}}